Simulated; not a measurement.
{"series": "H replaced by Cl, on Ge(111), with one H on each top Ge atom", "what_changes": "the coverage", "about": "These values are gathered from the members' own records, and the series may have further members that aren't given here. A pair of members is compared in the methods that have both. The methods disagree on it if two put it in opposite orders, each by more than any stated margin, and it's otherwise too close to tell if one is within that margin. Signs are counted likewise. A percentage is null where the mean size is within the margin. Agreement between methods doesn't show that they're right.", "quantities": [{"quantity": "the mean energy of H(surface) + HCl(g) → Cl(surface) + H₂(g), in eV", "methods_and_checks": ["r²SCAN+rVV10, on the lowest structures that a search on learned potentials and DFT's relaxations found. A mean or a change counts from the starting surface. RPBE, rev-vdW-DF2 and HSE06 are single points on the r²SCAN+rVV10 structures and lattice, and of those only rev-vdW-DF2 has dispersion. The cell keeps the untreated lattice, so a modified layer can be strained. Energies have no zero-point, thermal or spin–orbit terms, and none is a barrier. Against measurements, r²SCAN+rVV10 overbound atoms on metals by a mean 12% of their bonds (28% for halogens), where RPBE erred by 5%, and its shifts of levels were off by 38%. Both missed our marks. No binding energy was checked on a semiconductor."], "members": [{"member": "0.8 per nm², or 1/9 for each (1×1) cell of the unreconstructed face", "note": "The added atoms lie on the surface, and break none of its back bonds.", "r²SCAN+rVV10": -0.75, "RPBE": -0.58, "rev-vdW-DF2": -0.78, "HSE06": -0.55}, {"member": "2.4 per nm², or 1/3 for each (1×1) cell of the unreconstructed face", "note": "The added atoms lie on the surface, and break none of its back bonds.", "r²SCAN+rVV10": -0.73, "RPBE": -0.55, "rev-vdW-DF2": -0.76, "HSE06": -0.53}, {"member": "4.8 per nm², or 2/3 for each (1×1) cell of the unreconstructed face", "note": "The added atoms lie on the surface, and break none of its back bonds.", "r²SCAN+rVV10": -0.68, "RPBE": -0.46, "rev-vdW-DF2": -0.69, "HSE06": -0.45}, {"member": "7.2 per nm², or 1 for each (1×1) cell of the unreconstructed face", "note": "The added atoms lie on the surface, and break none of its back bonds.", "r²SCAN+rVV10": -0.63, "RPBE": -0.39, "rev-vdW-DF2": -0.65, "HSE06": -0.4}], "agreement": {"margin": 0.03, "all methods": {"on_each_member's_sign": {"agree": 4, "disagree": 0}, "on_each_pair's_order": {"agree": 5, "disagree": 0, "too_close_to_tell": 1}}, "RPBE against r²SCAN+rVV10": {"on_each_member's_sign": {"agree": 4, "disagree": 0}, "on_each_pair's_order": {"agree": 5, "disagree": 0, "too_close_to_tell": 1}, "mean_difference": 0.203, "mean_absolute_difference_as_percent_of_the_mean_size": 29.0, "mean_absolute_difference_in_changes_between_members_as_percent_of_their_mean_size": 61.0}, "rev-vdW-DF2 against r²SCAN+rVV10": {"on_each_member's_sign": {"agree": 4, "disagree": 0}, "on_each_pair's_order": {"agree": 5, "disagree": 0, "too_close_to_tell": 1}, "mean_difference": -0.0225, "mean_absolute_difference_as_percent_of_the_mean_size": 3.2, "mean_absolute_difference_in_changes_between_members_as_percent_of_their_mean_size": 17.1}, "HSE06 against r²SCAN+rVV10": {"on_each_member's_sign": {"agree": 4, "disagree": 0}, "on_each_pair's_order": {"agree": 5, "disagree": 0, "too_close_to_tell": 1}, "mean_difference": 0.215, "mean_absolute_difference_as_percent_of_the_mean_size": 30.8, "mean_absolute_difference_in_changes_between_members_as_percent_of_their_mean_size": 29.3}}}, {"quantity": "the rise of the vacuum level over the slab's inside, in eV", "methods_and_checks": ["r²SCAN+rVV10, on the lowest structures that a search on learned potentials and DFT's relaxations found. A mean or a change counts from the starting surface. RPBE, rev-vdW-DF2 and HSE06 are single points on the r²SCAN+rVV10 structures and lattice, and of those only rev-vdW-DF2 has dispersion. The cell keeps the untreated lattice, so a modified layer can be strained. Energies have no zero-point, thermal or spin–orbit terms, and none is a barrier. Against measurements, r²SCAN+rVV10 overbound atoms on metals by a mean 12% of their bonds (28% for halogens), where RPBE erred by 5%, and its shifts of levels were off by 38%. Both missed our marks. No binding energy was checked on a semiconductor."], "members": [{"member": "0.8 per nm², or 1/9 for each (1×1) cell of the unreconstructed face", "r²SCAN+rVV10": 0.31, "RPBE": 0.3, "rev-vdW-DF2": 0.3, "HSE06": 0.32}, {"member": "2.4 per nm², or 1/3 for each (1×1) cell of the unreconstructed face", "r²SCAN+rVV10": 0.85, "RPBE": 0.82, "rev-vdW-DF2": 0.81, "HSE06": 0.88}, {"member": "4.8 per nm², or 2/3 for each (1×1) cell of the unreconstructed face", "r²SCAN+rVV10": 1.37, "RPBE": 1.3, "rev-vdW-DF2": 1.29, "HSE06": 1.42}, {"member": "7.2 per nm², or 1 for each (1×1) cell of the unreconstructed face", "r²SCAN+rVV10": 1.7, "RPBE": 1.6, "rev-vdW-DF2": 1.6, "HSE06": 1.78}], "agreement": {"margin": 0.03, "all methods": {"on_each_member's_sign": {"agree": 4, "disagree": 0}, "on_each_pair's_order": {"agree": 6, "disagree": 0}}, "RPBE against r²SCAN+rVV10": {"on_each_member's_sign": {"agree": 4, "disagree": 0}, "on_each_pair's_order": {"agree": 6, "disagree": 0}, "mean_difference": -0.0525, "mean_absolute_difference_as_percent_of_the_mean_size": 5.0, "mean_absolute_difference_in_changes_between_members_as_percent_of_their_mean_size": 6.6}, "rev-vdW-DF2 against r²SCAN+rVV10": {"on_each_member's_sign": {"agree": 4, "disagree": 0}, "on_each_pair's_order": {"agree": 6, "disagree": 0}, "mean_difference": -0.0575, "mean_absolute_difference_as_percent_of_the_mean_size": 5.4, "mean_absolute_difference_in_changes_between_members_as_percent_of_their_mean_size": 6.6}, "HSE06 against r²SCAN+rVV10": {"on_each_member's_sign": {"agree": 4, "disagree": 0}, "on_each_pair's_order": {"agree": 6, "disagree": 0}, "mean_difference": 0.0425, "mean_absolute_difference_as_percent_of_the_mean_size": 4.0, "mean_absolute_difference_in_changes_between_members_as_percent_of_their_mean_size": 4.9}}}, {"quantity": "the energy to take off GeCl(g), in eV", "methods_and_checks": ["r²SCAN+rVV10. Each value is one local removal from the lowest structure that a search found, with ligands from within 5 Å. What stays behind was only relaxed, so a value is an upper bound, and can jump by several eV between members with the atom that was within reach and how well its hole heals. All the methods share those structures, so their agreement doesn't make such a jump a trend in etching. None has been checked against a measurement. RPBE, rev-vdW-DF2 and HSE06 are single points on the r²SCAN+rVV10 structures and lattice, and of those only rev-vdW-DF2 has dispersion. The cell keeps the untreated lattice, so a modified layer can be strained. Energies have no zero-point, thermal or spin–orbit terms, and none is a barrier."], "members": [{"member": "0.8 per nm², or 1/9 for each (1×1) cell of the unreconstructed face", "note": "Bonds cut: 3 Ge–Ge. It had 1 of its 1 ligand already. Its own record lists a doubt.", "r²SCAN+rVV10": 5.02, "RPBE": 3.47, "rev-vdW-DF2": 4.13, "HSE06": 4.81}, {"member": "2.4 per nm², or 1/3 for each (1×1) cell of the unreconstructed face", "note": "Bonds cut: 3 Ge–Ge. It had 1 of its 1 ligand already. Its own record lists a doubt.", "r²SCAN+rVV10": 5.01, "RPBE": 3.46, "rev-vdW-DF2": 4.13, "HSE06": 4.79}, {"member": "4.8 per nm², or 2/3 for each (1×1) cell of the unreconstructed face", "note": "Bonds cut: 3 Ge–Ge. It had 1 of its 1 ligand already. Its own record lists a doubt.", "r²SCAN+rVV10": 4.88, "RPBE": 3.12, "rev-vdW-DF2": 3.9, "HSE06": 4.59}, {"member": "7.2 per nm², or 1 for each (1×1) cell of the unreconstructed face", "note": "Bonds cut: 3 Ge–Ge. It had 1 of its 1 ligand already. Its own record lists a doubt.", "r²SCAN+rVV10": 4.72, "RPBE": 2.72, "rev-vdW-DF2": 3.53, "HSE06": 4.48}], "agreement": {"margin": 0.03, "all methods": {"on_each_member's_sign": {"agree": 4, "disagree": 0}, "on_each_pair's_order": {"agree": 5, "disagree": 0, "too_close_to_tell": 1}}, "RPBE against r²SCAN+rVV10": {"on_each_member's_sign": {"agree": 4, "disagree": 0}, "on_each_pair's_order": {"agree": 5, "disagree": 0, "too_close_to_tell": 1}, "mean_difference": -1.71, "mean_absolute_difference_as_percent_of_the_mean_size": 34.9, "mean_absolute_difference_in_changes_between_members_as_percent_of_their_mean_size": 151.5}, "rev-vdW-DF2 against r²SCAN+rVV10": {"on_each_member's_sign": {"agree": 4, "disagree": 0}, "on_each_pair's_order": {"agree": 5, "disagree": 0, "too_close_to_tell": 1}, "mean_difference": -0.985, "mean_absolute_difference_as_percent_of_the_mean_size": 20.1, "mean_absolute_difference_in_changes_between_members_as_percent_of_their_mean_size": 99.0}, "HSE06 against r²SCAN+rVV10": {"on_each_member's_sign": {"agree": 4, "disagree": 0}, "on_each_pair's_order": {"agree": 5, "disagree": 0, "too_close_to_tell": 1}, "mean_difference": -0.24, "mean_absolute_difference_as_percent_of_the_mean_size": 4.9, "mean_absolute_difference_in_changes_between_members_as_percent_of_their_mean_size": 25.2}}}, {"quantity": "the energy to take off GeCl₂(g), in eV", "methods_and_checks": ["r²SCAN+rVV10. Each value is one local removal from the lowest structure that a search found, with ligands from within 5 Å. What stays behind was only relaxed, so a value is an upper bound, and can jump by several eV between members with the atom that was within reach and how well its hole heals. All the methods share those structures, so their agreement doesn't make such a jump a trend in etching. None has been checked against a measurement. RPBE, rev-vdW-DF2 and HSE06 are single points on the r²SCAN+rVV10 structures and lattice, and of those only rev-vdW-DF2 has dispersion. The cell keeps the untreated lattice, so a modified layer can be strained. Energies have no zero-point, thermal or spin–orbit terms, and none is a barrier."], "members": [{"member": "2.4 per nm², or 1/3 for each (1×1) cell of the unreconstructed face", "note": "Bonds cut: 3 Ge–Ge, 1 Ge–H and 2 Ge–Cl. It had none of its 2 ligands, and took 2 from other atoms. Its own record lists a doubt.", "r²SCAN+rVV10": 4.86, "RPBE": 2.95, "rev-vdW-DF2": 3.64, "HSE06": 4.61}, {"member": "4.8 per nm², or 2/3 for each (1×1) cell of the unreconstructed face", "note": "Bonds cut: 3 Ge–Ge and 1 Ge–Cl. It had 1 of its 2 ligands, and took 1 from other atoms. Its own record lists a doubt.", "r²SCAN+rVV10": 4.1, "RPBE": 2.02, "rev-vdW-DF2": 2.89, "HSE06": 3.71}, {"member": "7.2 per nm², or 1 for each (1×1) cell of the unreconstructed face", "note": "Bonds cut: 3 Ge–Ge and 1 Ge–Cl. It had 1 of its 2 ligands, and took 1 from other atoms. Its own record lists a doubt.", "r²SCAN+rVV10": 3.83, "RPBE": 1.58, "rev-vdW-DF2": 2.56, "HSE06": 3.37}], "agreement": {"margin": 0.03, "all methods": {"on_each_member's_sign": {"agree": 3, "disagree": 0}, "on_each_pair's_order": {"agree": 3, "disagree": 0}}, "RPBE against r²SCAN+rVV10": {"on_each_member's_sign": {"agree": 3, "disagree": 0}, "on_each_pair's_order": {"agree": 3, "disagree": 0}, "mean_difference": -2.08, "mean_absolute_difference_as_percent_of_the_mean_size": 48.8, "mean_absolute_difference_in_changes_between_members_as_percent_of_their_mean_size": 33.0}, "rev-vdW-DF2 against r²SCAN+rVV10": {"on_each_member's_sign": {"agree": 3, "disagree": 0}, "on_each_pair's_order": {"agree": 3, "disagree": 0}, "mean_difference": -1.23, "mean_absolute_difference_as_percent_of_the_mean_size": 28.9, "mean_absolute_difference_in_changes_between_members_as_percent_of_their_mean_size": 5.8}, "HSE06 against r²SCAN+rVV10": {"on_each_member's_sign": {"agree": 3, "disagree": 0}, "on_each_pair's_order": {"agree": 3, "disagree": 0}, "mean_difference": -0.367, "mean_absolute_difference_as_percent_of_the_mean_size": 8.6, "mean_absolute_difference_in_changes_between_members_as_percent_of_their_mean_size": 20.4}}}, {"quantity": "the energy to take off GeCl₄(g), in eV", "methods_and_checks": ["r²SCAN+rVV10. Each value is one local removal from the lowest structure that a search found, with ligands from within 5 Å. What stays behind was only relaxed, so a value is an upper bound, and can jump by several eV between members with the atom that was within reach and how well its hole heals. All the methods share those structures, so their agreement doesn't make such a jump a trend in etching. None has been checked against a measurement. RPBE, rev-vdW-DF2 and HSE06 are single points on the r²SCAN+rVV10 structures and lattice, and of those only rev-vdW-DF2 has dispersion. The cell keeps the untreated lattice, so a modified layer can be strained. Energies have no zero-point, thermal or spin–orbit terms, and none is a barrier."], "members": [{"member": "4.8 per nm², or 2/3 for each (1×1) cell of the unreconstructed face", "note": "Bonds cut: 3 Ge–Ge and 3 Ge–Cl. It had 1 of its 4 ligands, and took 3 from other atoms. Its own record lists a doubt.", "r²SCAN+rVV10": 5.53, "RPBE": 3.24, "rev-vdW-DF2": 4.38, "HSE06": 4.93}, {"member": "7.2 per nm², or 1 for each (1×1) cell of the unreconstructed face", "note": "Bonds cut: 3 Ge–Ge and 3 Ge–Cl. It had 1 of its 4 ligands, and took 3 from other atoms. Its own record lists a doubt.", "r²SCAN+rVV10": 5.15, "RPBE": 2.55, "rev-vdW-DF2": 3.89, "HSE06": 4.47}], "agreement": {"margin": 0.03, "all methods": {"on_each_member's_sign": {"agree": 2, "disagree": 0}, "on_each_pair's_order": {"agree": 1, "disagree": 0}}, "RPBE against r²SCAN+rVV10": {"on_each_member's_sign": {"agree": 2, "disagree": 0}, "on_each_pair's_order": {"agree": 1, "disagree": 0}, "mean_difference": -2.45, "mean_absolute_difference_as_percent_of_the_mean_size": 45.8, "mean_absolute_difference_in_changes_between_members_as_percent_of_their_mean_size": 81.6}, "rev-vdW-DF2 against r²SCAN+rVV10": {"on_each_member's_sign": {"agree": 2, "disagree": 0}, "on_each_pair's_order": {"agree": 1, "disagree": 0}, "mean_difference": -1.21, "mean_absolute_difference_as_percent_of_the_mean_size": 22.6, "mean_absolute_difference_in_changes_between_members_as_percent_of_their_mean_size": 28.9}, "HSE06 against r²SCAN+rVV10": {"on_each_member's_sign": {"agree": 2, "disagree": 0}, "on_each_pair's_order": {"agree": 1, "disagree": 0}, "mean_difference": -0.64, "mean_absolute_difference_as_percent_of_the_mean_size": 12.0, "mean_absolute_difference_in_changes_between_members_as_percent_of_their_mean_size": 21.1}}}]}